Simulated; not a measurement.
{"formula": "RbLuGeS3", "space_group": "P2_1/m", "property": "refractive index and optical absorption", "method": {"name": "r²SCAN+rVV10 by independent particles, moved to HSE06's gap, without excitons, local fields, phonons or spin–orbit coupling", "program": "dft", "known_error": "In our tests on 54 crystals with direct gaps over 1.2 eV, it missed the refractive index measured below the gap by 3% on average, while Abbe numbers were about a quarter too high, and absorption near the edge was often only half the measured."}, "notes": ["The onsets share the error of HSE06's gap. In our tests on 150 semiconductors to which it gave 1 to 4 eV, HSE06 missed the measured gap by 0.3 eV on average, and was up to about 1 eV too narrow in ionic ones.", "The remaining notes are on the crystal's structure and ground state.", "The gap in r²SCAN+rVV10 is typically 20 to 30% too narrow, by our tests."], "caution": "Some of these results are doubtful; see the notes after them.", "structure": {"cell": {"a": 8.377, "b": 3.825, "c": 10.669, "beta": 110.69}, "sites": [["Rb", "2e", 0.2315, 0.25, 0.275], ["Lu", "2e", 0.6325, 0.25, 0.1536], ["Ge", "2e", 0.1331, 0.25, 0.5605], ["S", "2e", 0.1232, 0.25, 0.7739], ["S", "2e", 0.6007, 0.25, 0.8991], ["S", "2e", 0.6679, 0.25, 0.4161]], "relaxed_in": "r²SCAN+rVV10", "starting_structure": "a calculated one from the Open Quantum Materials Database"}, "values": {"refractive_index_at_long_wavelengths": 2.46, "electronic_permittivity": 6.08, "refractive_index_at_589_nm": 2.76, "refractive_index_at_589_nm_by_polarisation": {"at 15° from c": 2.36, "at 36° from a": 2.65, "along b": 3.24}, "birefringence_at_long_wavelengths": 0.445, "birefringence_at_589_nm": 0.881, "abbe_number": null, "onset_of_direct_absorption_at_1_per_μm_eV": 1.88, "onset_above_band_gap_eV": 0.12, "onset_of_direct_absorption_at_10_per_μm_eV": 2.61, "direct_absorption_at_589_nm_per_μm": 4.4, "efficiency_of_an_ideal_solar_cell_0.5_μm_thick_by_direct_absorption_percent": 22.6}, "ground_state": {"method": "r²SCAN+rVV10", "program": "dft", "energy_above_hull_meV_per_atom": 24, "magnetic_order": "none"}, "notes_on_the_results": {"notes": ["Every transition is moved up by 0.38 eV, which makes the least direct gap 1.85 eV, as in HSE06. The band gap in HSE06 is 1.76 eV, and without phonons nothing is absorbed between the two.", "The transition across r²SCAN+rVV10's least direct gap, at Γ, is weak: its Kane energy 2|p|²/m is 0.43 eV, as a mean over polarisations. The first transition at that point whose mean Kane energy is 1 eV or more lies 1.22 eV higher.", "Some polarisation reaches 1 per μm at 1.85 eV, and at 3.01 eV all of them do, a spread of 1.16 eV. The first polarisation lies at 33° from a and the last along c, 78° apart.", "Up to 9 eV, the mean ε₂, smoothed by 0.1 eV, has 5 peaks, of which the lowest in energy and the most prominent are 0.94 at 2.1 eV, 6.2 at 2.8 eV, 8.2 at 4.4 eV and 7.2 at 7.3 eV.", "Light of 589 nm lies above the direct gap, so the index there is the real part of a complex one, which we haven't tested and which can change fast with the wavelength. The mean index rises by 0.4445 from 656 to 486 nm, for an Abbe number of 4.0, which doesn't count, since the crystal absorbs at or near those wavelengths.", "Sunlight (AM1.5G) offers 20.7 mA/cm² above the band gap of 1.76 eV, of which a film 500 nm thick on a mirror, with no reflection at its front, absorbs 16.9 by direct transitions. With only the radiative loss of a perfect absorber with that gap, a film's efficiency would be 22.6%."]}, "run_times": {"this_property": ["HSE06 single point with band energies (12 atoms, 48 k-points, bands at 4 k-points): 36 s on 16 vCPUs (AMD EPYC).", "r²SCAN+rVV10 single point with independent-particle optics (12 atoms, 60 k-points, 30-point k-mesh for the optics, 134 bands, k·p interpolation between the k-points): 73 s on 4 vCPUs (Intel Xeon).", "r²SCAN+rVV10 single point with independent-particle optics (12 atoms, 60 k-points, 1 k-point for the optics, 29 empty bands): 38 s on 4 vCPUs (Intel Xeon).", "Together these used 17 vCPU-minutes."]}}